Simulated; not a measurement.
{"material": "amorphous Ta₅₀Ti₂₂Ge₂₀Nb₈ oxide", "nominal_atomic_percent": {"Ge": 6.08, "Nb": 2.43, "O": 69.6, "Ta": 15.2, "Ti": 6.69}, "how_its_cells_were_made": "The learned potential PET-MAD-S 1.6 cooled 6 melts of about 102 atoms (starting temperature 3600 to 4400 K) at 79 to 97 K/ps, with its pressure corrected to DFT's, to 45% of their starting temperature, and then to 300 K in a few ps. VASP, in r²SCAN+rVV10 without spin, then relaxed each glass's atoms and volume at 0 K. Springs kept the hot anions from pairing. So fast a quench leaves more disorder than a real glass has, and the composition may really crystallise or unmix.", "cell": "Number 6 of 6. One cell's values scatter about the glass's.", "atoms_in_the_cell": {"Ge": 7, "Nb": 2, "O": 71, "Ta": 16, "Ti": 6}, "structure": {"method": "A learned potential's quench, last relaxed in r²SCAN+rVV10 by our DFT code.", "cubic_cell_side_angstrom": 11.157, "positions_angstrom": {"Ge": [[0.97, 8.29, 7.42], [5.4, 8.91, 7.84], [6.16, 0.32, 9.33], [1.16, 3.92, 0.59], [1.14, 4.2, 7.76], [2.08, 6.68, 0.13], [5.56, 0.05, 3.09]], "Nb": [[1.2, 2.13, 3.06], [3.49, 1.01, 0.3]], "O": [[4.64, 11.04, 10.18], [4.17, 5.57, 5.89], [7.06, 4.7, 9.99], [4.49, 2.77, 6.47], [2.3, 7.65, 6.55], [0.63, 2.75, 10.6], [4.71, 10.02, 6.65], [2.72, 0.54, 5.6], [1.58, 9.67, 8.31], [0.86, 5.49, 11.01], [6.09, 7.14, 9.64], [2.17, 7.1, 1.8], [2.14, 11.08, 10.65], [6.0, 2.18, 9.74], [10.66, 8.74, 6.59], [3.04, 5.31, 3.57], [0.87, 2.5, 4.9], [6.4, 7.58, 4.16], [3.57, 2.5, 10.41], [5.42, 0.83, 4.63], [6.56, 9.8, 8.76], [7.96, 4.32, 1.4], [3.73, 6.3, 10.76], [7.78, 0.14, 10.21], [7.31, 1.53, 1.11], [9.62, 10.55, 1.1], [8.88, 2.87, 10.44], [4.86, 9.6, 3.01], [8.4, 7.73, 2.46], [1.44, 4.98, 6.26], [5.46, 4.39, 8.03], [3.77, 8.9, 0.37], [4.05, 8.54, 8.89], [10.46, 0.63, 9.46], [1.53, 8.13, 10.45], [0.7, 6.73, 4.39], [6.69, 9.44, 0.72], [5.49, 4.21, 3.93], [0.34, 3.49, 2.12], [7.19, 10.51, 2.87], [6.99, 5.48, 6.35], [6.76, 6.86, 0.93], [9.03, 6.84, 4.97], [6.08, 7.47, 7.16], [7.08, 2.92, 5.81], [4.83, 7.41, 1.95], [8.65, 0.57, 5.17], [2.1, 1.43, 1.5], [11.08, 0.1, 6.09], [0.08, 0.64, 3.11], [9.72, 8.77, 9.45], [9.47, 6.32, 10.87], [3.71, 1.2, 8.08], [4.77, 0.86, 1.76], [3.16, 2.6, 3.43], [8.55, 6.43, 8.22], [3.11, 7.89, 4.19], [10.91, 8.17, 1.97], [9.15, 2.39, 7.71], [2.76, 4.11, 8.51], [10.82, 4.42, 8.68], [5.41, 3.66, 1.16], [6.32, 0.92, 7.52], [10.17, 9.4, 3.99], [1.78, 9.86, 2.28], [0.84, 2.41, 7.7], [8.83, 10.86, 7.54], [9.93, 5.71, 2.51], [0.41, 6.92, 8.37], [2.8, 4.15, 1.13], [7.91, 9.06, 5.88]], "Ta": [[11.0, 10.0, 2.33], [2.72, 9.49, 9.86], [8.52, 6.07, 1.25], [4.24, 2.95, 8.6], [4.42, 0.68, 6.29], [10.28, 7.19, 3.6], [6.76, 5.83, 8.5], [7.95, 1.53, 6.62], [10.3, 2.58, 9.36], [6.54, 8.33, 2.37], [3.18, 8.53, 2.5], [5.59, 4.28, 5.79], [6.96, 3.21, 0.18], [2.5, 6.26, 5.23], [9.51, 10.06, 5.79], [4.01, 4.02, 2.64]], "Ti": [[7.81, 10.94, 1.02], [5.03, 7.49, 11.12], [7.38, 7.31, 5.62], [1.13, 1.32, 6.24], [9.96, 6.99, 9.21], [9.23, 10.52, 9.25]]}}, "density": {"method": "The volume that VASP's r²SCAN+rVV10 gave after the learned potential's quench.", "known_error": "It was 4% from the measured density (root mean square) in 45 oxide glasses and dense films.", "g_per_cm3": 5.99}, "thermal_conductivity": {"method": "Calculated by the harmonic theory of Allen and Feldman, in r²SCAN+rVV10 without spin, by our plane-wave PAW DFT code. That relaxed the cell's atoms again at its volume, to 0.003 eV/Å, and found its force constants by perturbation theory, at 500 eV and Γ. They were interpolated to 4×4×4 wavevectors, with the long-ranged forces of the Born charges. A mode's diffusivity sums its couplings to the others by the heat flux, and we gave that sum's delta function a Gaussian's standard deviation of 1.1 meV, which is four spacings of the lower half of the modes. The modes have Bose–Einstein statistics, and the structure is frozen at every temperature. Anharmonicity, the long free paths of sound waves, any electrons' heat and a film's interfaces are left out.", "known_error": "It usually reads low, and it failed its check on films. For about 55 bulk oxide glasses at room temperature, it gave a median 0.8 of the measured value, and 0.65 to 1.1 for eight in ten. About a quarter of those were measured as diffusivities, which we multiplied by our own heat capacities. For 19 oxide and nitride films the median was 0.8 too, but that range was 0.5 to 1.6, and it predicted the changes between one laboratory's films no better than assuming none. In–Zn and In–Ga–Zn oxides read 0.45 to 0.75, and no oxide of Hf or Zr could be checked. Other temperatures are nearly unchecked, and the cold values can be much lower still, as Si₃N₄'s was at 100 K.", "at_300_k_w_per_m_k": 0.687, "along_x_y_and_z_at_300_k_w_per_m_k": [0.692, 0.676, 0.692], "by_temperature_w_per_m_k": {"100 K": 0.362, "150 K": 0.486, "200 K": 0.573, "250 K": 0.638, "300 K": 0.687, "400 K": 0.752, "500 K": 0.79, "600 K": 0.815}}, "dielectric_response": {"method": "Perturbation theory in r²SCAN+rVV10 by our DFT code, on a shifted 2×2×2 mesh, with the ions' part from the harmonic modes at Γ. One soft mode can dominate that part in a cell.", "known_error": "These weren't themselves checked against measurements. In 356 oxide cells both constants were a median 2% above those of a method in VASP, whose static constant erred by about 25% against measured oxides. That one was 1.6 to 1.8 times too high for five of nine films with much La or Zr, and only 0.4 to 0.6 of the four highest measured constants, those of Nb₂O₅, SrTa₂O₆, LaLuO₃ and a bismuth borate.", "electronic_dielectric_constant": 4.14, "static_dielectric_constant": 16.4, "mean_born_charges_e": {"Ge": 3.92, "Nb": 6.03, "O": -2.36, "Ta": 6.21, "Ti": 4.82}}, "run_times": ["r²SCAN+rVV10 relaxation, perturbation theory with a field and Allen–Feldman sums in our DFT code (102 atoms): 660 s on 16 vCPUs (AMD EPYC)."]}